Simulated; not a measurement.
{"fragment": "Br", "formula": "Br", "covered_by": "Br*, 10 in the cell, or 7.2 a nm²", "face": "Al₃Ta(110)", "about": "Part of a network of reactions for the thermal atomic layer deposition of Al3Ta on itself. The slab was cut from the crystal at rev-vdW-DF2's lattice (a = 3.846, c = 8.550 Å), and is 8.1 Å thick, with its lowest 57% of atoms held and Al outermost. In rev-vdW-DF2 it had the lowest surface energy of 23 endings of 9 low-index faces that aren't polar, each in its smallest cell, at chemical potentials midway between those of the film's equilibria with its two neighbouring solids. In rev-vdW-DF2's tests of this slab with Cl, CO and an adatom, a finer k-mesh than the energies' moved an energy of adsorption by up to 0.01 eV (0.7%), a wider cell (where the site was the same) by 0.01 eV (0.6%), and more held layers by 0.04 eV (2.3%), where the percentages are of those energies' mean size.", "method": "Plane-wave PAW DFT in our DFT code. rev-vdW-DF2 made the structures and vibrations, from starts that learned potentials proposed, and r²SCAN+rVV10, optB88-vdW and RPBE are single points on those structures. optB88-vdW is close kin to rev-vdW-DF2, so their agreement shows little. RPBE has no dispersion, so it binds large fragments too weakly, to the slab and to each other. A star marks what is adsorbed. Energies are electronic, with no zero-point energy unless they say so. PET-MAD ran with D3 dispersion. The slab is Al66Ta18, with its lowest 48 atoms held, in a cell of 1.40 nm² by 25 Å, with a dipole correction. Its k-mesh is 2×2 shifted for structures and 3×3 for energies, which are extrapolated from a Gaussian smearing of 0.2 eV. Each energy had a search for lower electronic states. rev-vdW-DF2's also tested for a magnet, and the other methods have spin only where it found one. In a bond or a structure the slab's atoms are marked (s) and the layer's (l), and z is from the slab's highest atom under the layer alone. Atoms count as bonded within 1.22 times the sum of their covalent radii plus 0.1 Å, and hollows of different stacking aren't told apart. Wavenumbers are with the slab held still, so by the reduced mass the stretch of a bond to one of its atoms is too low, by up to about half where that atom is much the lighter. The layer is held still too, so the stretch of a heavy atom's bond to one of its light atoms can be several times too low. The layer's copies are spectators, and whatever the equation names is added to them. Every structure has that same count, which stay whole on the slab but are arranged anew, and its energy is taken against the layer alone, as its own search arranged it, which needn't be the lowest way. What is added can squeeze the spectators into the rest of a small cell, which can cost more than on a wide face at this coverage. Only a metal atom that is added, bare or in a complex, may bond to spectators, and not if one of its ligands is their like. Any other bond to one counts as another species, and so as another step. Whether such a layer would form, or last at a process's temperature, isn't tested here.", "the_layer_alone_in_rev-vdW-DF2": {"copies_by_their_bonds": {"Br to 2 Al": 8, "Br to 2 Al and 1 Ta": 1, "Br to 1 Al": 1}, "it_rebuilds_the_face": "It moves atoms of the slab by up to about 1.6 Å."}, "known_errors": ["Against 9 binding energies of H, O and small molecules on Ru, Rh and Ir, derived from measurements, the mean absolute error was 0.33 eV (29% of the mean size) in rev-vdW-DF2, 0.49 (43%) in r²SCAN+rVV10, 0.33 (29%) in optB88-vdW and 0.29 (25%) in RPBE. In rev-vdW-DF2, all of them were too strong. RPBE's error is mostly that of NH₃ and two alkanes, which it binds too weakly or not at all. In rev-vdW-DF2, 7 differences between them of over 0.2 eV (0.61 on average) were 25% off, and 100% had the right sign. So rev-vdW-DF2 missed our pass mark (0.2 eV and 25%, with differences under 50% off and 85% right in sign). Trends between faces are barely tested. No measured case had a halogen, a precursor or a large ligand, or was on Mo or a compound.", "That check is of clean faces. Among spectators only two values were checked, water's binding among O on Ru and CO's barrier to burning among O on Rh (with 0.44 of a layer, against the measured 0.5), and the mean absolute error was 0.18 eV (20% of the mean size) in rev-vdW-DF2, 0.33 (37%) in r²SCAN+rVV10, 0.18 (21%) in optB88-vdW and 0.27 (30%) in RPBE. These are too few for a pass.", "A lower arrangement may exist. A fragment that is no step's reactant has seldom had such a start.", "Of 161 random states and tops on covered faces, a search twice as long from another seed found one lower by over 0.1 eV for 29 (18%), by 1.12 eV at most, and only a higher one for 25. It found one for 1 of the 2 that had none.", "In 14 random cases with no spin in the narrower cells, VASP's r²SCAN+rVV10 gave the saddles' heights over their two ends within 0.008 eV of this program's on average (1.0% of their mean size), and 0.04 eV at worst."], "search": "The learned potential PET-MAD relaxed 118 starts, and then 64 changes to the lowest. Some were set aside, as one of the slab's atoms left its site (9 starts); it bonded to a spectator (1 start). Another learned potential relaxed the lowest again. DFT relaxed 6 of the proposed structures.", "reaction": "Br(g) → Br*", "its_energy_eV": {"covered": {"rev-vdW-DF2": -2.96, "r²SCAN+rVV10": -3.02, "optB88-vdW": -3.0, "RPBE": -2.33, "range": "0.69 eV, 24% of their mean size (0.06 eV without RPBE)", "signs": "agree"}, "clean": {"rev-vdW-DF2": -3.42, "r²SCAN+rVV10": -3.46, "optB88-vdW": -3.43, "RPBE": -3.04}}, "rise_from_the_clean_face_eV": {"rev-vdW-DF2": 0.45, "r²SCAN+rVV10": 0.44, "optB88-vdW": 0.43, "RPBE": 0.71, "range": "0.28 eV, 55% of their mean size (0.02 eV without RPBE)", "signs": "agree"}, "in_rev-vdW-DF2": {"bonded": "Br to 2 Al", "bonded_on_the_clean_face": "Br to 2 Al", "bonds_to_the_slab_Å": {"Br1–Al(s)": [2.42, 2.7]}, "bader_charge_e": -0.77, "work_function_eV": {"the_layer_alone": 4.75, "with_it": 4.97}, "wavenumbers_cm-1": "62 86 161", "to_the_nearest_spectators_Å": ["Br1–Br(l) 3.50", "Br1–Br(l) 3.68", "Br1–Br(l) 3.75"], "structure_Å": "Br1 0.00 0.00 1.24; Al(s) 1.04 0.31 -0.93; Al(s) -1.72 0.35 -0.81; Br(l) -3.43 0.70 1.24; Br(l) 0.08 -3.67 1.46; Br(l) 3.72 0.35 1.56"}, "notes_on_the_results": {"doubts": ["Br*, with the layer, moves an atom of the slab by about 1.41 Å, so it doesn't simply lie on the face as that was cut."]}, "run_times": ["a search for a fragment's layers with the learned potential PET-MAD (100 atoms): 2,437 s on 16 vCPUs (AMD EPYC).", "anneals by molecular dynamics, and relaxations with a learned potential, and not DFT, 2 runs (94 to 95 atoms): 85 to 112 s each on one shared H100.", "relaxations with a learned potential, and not DFT, 3 runs (94 to 95 atoms): 1 to 2 s each on one shared H100.", "rev-vdW-DF2 relaxation of a slab in our DFT code, 15 runs (94 to 95 atoms): 56 to 168 s each on 16 vCPUs (AMD EPYC, Intel Xeon).", "rev-vdW-DF2 single point on a slab in our DFT code, with a search for lower electronic states, 6 runs (94 to 95 atoms): 33 to 479 s each on 16 vCPUs (AMD EPYC, Intel Xeon).", "a search for a fragment's poses with the learned potential PET-MAD (85 atoms): 47 s on 16 vCPUs (AMD EPYC).", "a search for a fragment's poses among spectators with the learned potential PET-MAD (95 atoms): 469 s on 16 vCPUs (AMD EPYC).", "r²SCAN+rVV10 single point on a slab in our DFT code, with a search for lower electronic states, 3 runs (94 to 95 atoms): 192 to 263 s each on 16 vCPUs (AMD EPYC, Intel Xeon).", "optB88-vdW single point on a slab in our DFT code, with a search for lower electronic states, 3 runs (94 to 95 atoms): 45 to 72 s each on 16 vCPUs (AMD EPYC).", "RPBE single point on a slab in our DFT code, with a search for lower electronic states, 3 runs (94 to 95 atoms): 33 to 59 s each on 16 vCPUs (AMD EPYC).", "rev-vdW-DF2 force constants of an adsorbate by finite differences in our DFT code (95 atoms): 140 s on 16 vCPUs (AMD EPYC)."]}